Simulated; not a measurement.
{"formula": "Sr2GeN2", "space_group": "Cmce", "property": "plasma frequency and Fermi velocity", "method": {"name": "r²SCAN", "program": "The DFT code and BoltzTraP2 26.3.1", "known_error": "In our tests on 28 metals, its plasma frequencies missed the measured ones by 13% in the median and were mostly too high, most of all in the magnets Fe and FeSn, at 1.7 and 2.6 times the measured."}, "notes": ["BoltzTraP2 interpolated the bands from 13743 irreducible k-points. The sums over the Fermi surface are at 300 K, without spin–orbit coupling. The plasma frequency is Drude's, unscreened. All electrons are taken to have one mean free path λ, which isn't calculated. Correlations that make electrons heavier are left out.", "The remaining notes are on the crystal's structure and ground state.", "A real form can lie above another if it is made at high pressure or temperature. DFT can also misrank two forms, as r²SCAN puts rutile above anatase, and hcp Co above bcc."], "caution": "Some of these results are doubtful; see the notes after them.", "structure": {"cell": {"a": 5.425, "b": 11.365, "c": 12.2}, "sites": [["Sr", "8f", 0, 0.0481, 0.1422], ["Sr", "8f", 0, 0.144, 0.5588], ["Ge", "8f", 0, 0.2398, 0.3203], ["N", "8f", 0, 0.0794, 0.3586], ["N", "8f", 0, 0.1604, 0.9401]], "relaxed_in": "r²SCAN", "starting_structure": "a calculated one from the Materials Project"}, "values": {"plasma_frequency_eV": 0.68, "rms_fermi_velocity_1e5_m_per_s": 2.93, "resistivity_times_mean_free_path_1e-16_ohm_m2": 332, "lowest_plasma_frequency_eV": 0.27, "highest_plasma_frequency_eV": 1.0, "resistivity_times_mean_free_path_along_best_axis_1e-16_ohm_m2": 169, "resistivity_times_mean_free_path_along_worst_axis_1e-16_ohm_m2": null}, "ground_state": {"method": "r²SCAN", "program": "dft", "energy_above_hull_meV_per_atom": 7, "magnetic_order": "none"}, "notes_on_the_results": {"notes": ["The plasma frequency is 1.00 eV along a, 0.58 along c and 0.27 along b, with a root mean square of 0.68.", "The resistivity times λ is 169 × 10⁻¹⁶ Ω m² along a, 410 along c and 1500 along b, with a harmonic mean of 332. A product of over 999 isn't given as a value, since it is only rough, and the k-mesh's noise can make it far too low.", "In this method it has few carriers, whose number rests on a slight overlap of the bands, so these figures are only rough.", "The remaining notes are on the crystal's structure and ground state.", "The crystal lies 7 meV per atom above another structure of this formula, a measured one (COD 1005028) in space group P4_2/mbc.", "The ground state's bands, in r²SCAN, touch or overlap only slightly, and that functional can close a real gap."]}, "run_times": {"this_property": ["r²SCAN single point with band energies, 26 runs (20 atoms, 144 k-points): from 15 s (bands at 50 k-points) to 85 s (bands at 1,375 k-points) on 16 vCPUs (AMD EPYC), summing to 25 min.", "BoltzTraP2, band interpolation and Boltzmann transport, 5 runs (20 atoms, 4 bands): from 2 s (50 irreducible k-points) to 13 s (1,782 irreducible k-points) on 4 vCPUs (Intel Xeon), summing to 23 s.", "BoltzTraP2, band interpolation and Boltzmann transport, 2 runs (20 atoms, 4 bands): 2.3 min (4,854 irreducible k-points) and 13 min (13,743 irreducible k-points) on 32 vCPUs (AMD EPYC).", "Together these used 15 vCPU-hours."]}}